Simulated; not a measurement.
{"formula": "TaCoIrZn", "space_group": "F-43m", "property": "orbital make-up of the electronic states", "method": {"name": "r²SCAN, with Löwdin's projections of the states", "program": "our DFT code", "known_error": "In our tests on 61 crystals, our DFT code and VASP agreed within 0.05 eV on a centre and 1 point on a share nine times in ten, but another choice of orbitals often changes a share by 10 to 60% of itself, and typically moves a centre by 0.1 eV, or by 0.3 for an early metal's d and 0.7 for a metal's p."}, "notes": ["Our DFT code projects the states on free atoms' orbitals, made orthogonal by Löwdin's method, and our own script averages over energy, so counts and shares are approximate.", "A shell's centre is the mean energy of the middle 80% of its filled states, over all its element's atoms, and its marks are the means around their 10% and 90% points. Its count includes its share of the bonds, so a formally empty shell has one too.", "In our tests against measurement (in arXiv:1505.05245 and arXiv:2007.11150), r²SCAN put the d states of Zn and Cd 1.6 to 3.2 eV too high.", "Energies are from the Fermi level, and states are counted down to −12 eV, or −17 for Ta 5d and Zn 3d. A shell may have gaps between its marks, so its centre is a mean and needn't be a level. Weight in a distant band can pull a mark far out, and the centre too.", "Densities of states are of both spins, and are converged to about 5%, except beside narrow peaks and in dips. Those at the Fermi level are averaged over about 0.1 eV, so beside a steep edge they take in its tail.", "The rest of the states lies in shells that aren't named, such as most elements' outer s, or in no orbital, as between the atoms. Most metals' empty p shells aren't projected on, so their neighbours' counts and shares take in part of that weight.", "These states are calculated without spin–orbit coupling, which would split Ir 5d and Ta 5d."], "caution": "The crystal's structure or ground state is in some doubt; see the notes after the results.", "structure": {"cell": {"a": 6.087}, "sites": [["Ta", "4a", 0, 0, 0], ["Co", "4c", 0.25, 0.25, 0.25], ["Ir", "4d", 0.75, 0.75, 0.75], ["Zn", "4b", 0.5, 0.5, 0.5]], "relaxed_in": "r²SCAN", "starting_structure": "a calculated one from the Alexandria database"}, "values": {"filled_shells": {"Ta 5d": {"electrons_per_atom": 4.1, "centre_eV": -3.4, "lower_mark_eV": -6.3, "upper_mark_eV": -1.0}, "Co 3d": {"electrons_per_atom": 7.8, "centre_eV": -2.42, "lower_mark_eV": -4.3, "upper_mark_eV": -1.1}, "Ir 5d": {"electrons_per_atom": 8.1, "centre_eV": -3.62, "lower_mark_eV": -5.9, "upper_mark_eV": -1.6}, "Zn 3d": {"electrons_per_atom": 9.9, "centre_eV": -7.41, "lower_mark_eV": -7.6, "upper_mark_eV": -6.4}}, "states_at_the_fermi_level_per_eV_per_atom": 0.31, "mean_states_per_eV_per_atom_in_ranges_from_the_fermi_level": {"−1.5 to 0 eV": 0.61, "−0.3 to 0 eV": 0.26, "0 to 0.3 eV": 0.37, "0 to 1.5 eV": 0.49}, "shares_at_the_fermi_level_percent": {"Ta 5d": 34, "Co 3d": 23, "Ir 5d": 19, "Zn 3d": 1, "the rest": 23}, "states_at_the_fermi_level_per_eV_per_atom_of_its_element": {"Ta 5d": 0.42, "Co 3d": 0.28, "Ir 5d": 0.23, "Zn 3d": 0.009}}, "ground_state": {"method": "r²SCAN", "program": "our DFT code", "energy_above_hull_meV_per_atom": 0, "magnetic_order": "antiferromagnetic"}, "notes_on_the_results": {"notes": ["Within 1.5 eV of the Fermi level the density of states, per eV and atom and averaged over about 0.1 eV, is highest (1.32) at +1.25 eV. Within 1.5 eV of the Fermi level it is lowest (0.011) at +0.85 eV.", "The remaining notes are on the crystal's structure and ground state.", "The crystal's relaxation moved far from the starting structure.", "The crystal's relaxation began in space group I-4m2 with 4 atoms in the primitive cell, and ended within 0.03 Å of the higher symmetry of space group F-43m.", "Only some starts reach its moments, and DFT often gives such a metal moments that the real one lacks, so this one's may not be real."]}, "run_times": {"this_property": ["Our DFT code, r²SCAN single point with density of states (8 atoms, 384 k-points, 2,475-point k-mesh for the density of states, spin-polarised): 52 s on 16 vCPUs (AMD EPYC)."]}}